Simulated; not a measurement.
{"formula": "Cs4PtH6", "space_group": "Im-3m", "property": "optical response and colour of a metal", "method": {"name": "r²SCAN+rVV10", "program": "dft", "known_error": "In our tests on 21 metals, its reflectance near 633 nm missed the measured one by 4 percentage points in the median, but by 19 to 28 in copper, TiN and AuAl₂, and in an earlier test by 38 in VN."}, "notes": ["The spectrum is that of independent particles, without local fields or spin–orbit coupling. The free electrons' damping isn't calculated, but taken as 0.1 eV. The transitions between bands are smeared by 0.1 eV, and their lifetimes, which would smooth peaks and dips, are left out.", "A reflectance is a flat surface's at normal incidence, and the colour is that of its mirror reflection in daylight. They and ε are means over polarisations. The film is free-standing and has that mean ε, and the sunlight is AM1.5G. The sphere is far smaller than the wavelength, and a value for a range is a mean over photon energy. The dip is the lowest clear local minimum from 390 to 750 nm, and its place is only rough.", "These are the figures of the magnetic order that is given, and can change much with that order. The plasma energy and colour can be far off if the moments are false.", "The lowest plasmon is taken as the first energy at which ε₁ rises through zero with an ε₂ under 2, or under 5 if that zero is sharp. The strongest peak of energy loss can lie far higher.", "The remaining notes are on the crystal's structure and ground state.", "r²SCAN+rVV10 can give a metal moments that are too large, or that the real one lacks, and can choose the wrong order."], "structure": {"cell": {"a": 8.827}, "sites": [["Cs", "8c", 0.25, 0.25, 0.25], ["Pt", "2a", 0, 0, 0], ["H", "12e", 0.1871, 0, 0]], "relaxed_in": "r²SCAN+rVV10", "starting_structure": "a calculated one, made by putting other elements into a structure from the Materials Project or the Crystallography Open Database and relaxing it with the learned potential PET-OMat"}, "values": {"unscreened_plasma_energy_of_free_electrons_eV": 1.85, "lowest_plasmon_eV": 1.1, "interband_onset_eV": null, "width_of_clear_window_above_plasmon_eV": 0.0, "reflectance_percent": {"450 nm": 4, "550 nm": 1, "633 nm": 18, "650 nm": 20}, "permittivity_at_633_nm": {"ε1": -0.05, "ε2": 1.3}, "dip_in_reflectance": {"wavelength_nm": 540, "reflectance_percent": 1}, "interband_ε2": {"0.5 eV": 11, "0.75 eV": 2.8, "1 eV": 1.1, "1.25 eV": 2.1, "1.5 eV": 3.3, "2 eV": 1.0, "3 eV": 0.82, "5 eV": 0.86}, "plasmonic_quality_−ε1/ε2_at_633_nm": 0.04, "colour_CIELAB": {"L*": 25, "a*": 42, "b*": 3, "C*": 42}, "sunlight_absorbed_by_an_opaque_piece_percent": 78, "daylight_through_a_10_nm_film_percent": 95, "absorption_of_a_small_sphere_in_water_um2_per_um3": {"400 to 700 nm": 7.9, "700 to 1350 nm": 19}, "mean_interband_ε2_from_800_to_2500_nm": 3.2}, "ground_state": {"method": "r²SCAN+rVV10", "program": "dft", "energy_above_hull_meV_per_atom": 73, "magnetic_order": "ferromagnetic"}, "notes_on_the_results": {"notes": ["With the transitions between bands, the lowest plasmon lies at 1.10 eV, where the mean ε₁ rises through zero and ε₂, with the free electrons' part, is 1.4.", "Up to 8 eV, the mean ε₂ of the transitions between bands has local peaks of 3.8 at 1.4 eV, 1.5 at 3.2 eV, 1.4 at 4.6 eV and 2.4 at 5.6 eV. It is already over 1 at 0.3 eV, the lowest energy that is looked at, so no onset is given. But it falls under 1 higher up. Counting only energies below 5 eV, it stays there longest from 2.01 eV, and that stretch ends at 3.04 eV. It is over 1 at the plasmon, so no clear window, in which it would stay under 1, opens there.", "Between 0.5 and 5 eV, a small sphere of it in water absorbs with its most prominent peak at 0.92 eV, where its cross-section for each volume is 45 μm² per μm³ and ε is −2.9 + 2.0i. The sphere's plasmon needs ε₁ near −3.5 and a small ε₂."]}, "run_times": {"this_property": ["r²SCAN+rVV10 single point with independent-particle optics (11 atoms, 7×7×7 k-mesh, 130 bands, k·p interpolation between the k-points, spin-polarised): 45 s on 16 vCPUs (Intel Xeon)."]}}